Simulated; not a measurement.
{"material": "amorphous Sb₅₇S₄₃", "family": "selector and phase-change alloys", "design": {"base": "Sb", "second": "S", "second_percent": 43, "third": null, "third_percent": 0, "fourth": null, "fourth_percent": 0}, "nominal_atomic_percent": {"S": 43.0, "Sb": 57.0}, "method": "One cell of this glass, which learned potentials quenched from the melt and DFT then relaxed. One cell's values scatter about the glass's. The melts were cooled under a load, which was chosen to bring six trial glasses near their measured densities. So fast a quench leaves more disorder than a real glass has, and the composition may really crystallise or unmix. VASP then calculated the cells in r²SCAN+rVV10 at one k-point, without spin. A cell counts as relaxed if no force is over 0.15 eV/Å. A learned potential proposes how the ions follow a strain or a field, and directions in which it slides are pinned. That can leave one cell's modulus a fifth too high. The moduli are Voigt's averages, an upper bound. Neighbours are counted within 0.4 Å of the sum of their covalent radii but not across four-membered rings, and their means are over the atoms. The mean bond length averages each kind of bond's median. The formation energy is from the elements' crystals and molecules, whose runs had their own cutoff and k-meshes, with no correction. The electrons' responses are plain r²SCAN's. The spectrum is of independent electrons on a finer mesh, with the empty bands raised by HSE06's shift. Tauc's line is fitted where α is 100,000 to 400,000 per cm. The index is at 1550 nm, from that spectrum alone. The index leaves out the defects' absorption, below the Tauc gap or under 0.25 eV in r²SCAN. A nearly gapless cell's index can be a fifth from the others'.", "check_against_measurements": {"summary": "Against measurements on chalcogenide films and glasses, this method's mean error, and its root-mean-square error in a change, were: density 3% low and 4% (32 cases, and 1 with no value); Young's modulus 14% low and 20% (32 cases); index 7% high and 11% (18 cases); dielectric constant κ 4% high and 24% (8 cases, and 2 with no value); Tauc gap 22% low and 29% (27 cases). Over amorphous materials of all sorts, they were 1% high and 2% for 50 bond lengths, and 1% high and 13% for 53 coordination numbers. Between like materials the Tauc gap did no better than predicting no change. There were too few cases to judge dielectric constant κ. No formation energy or thermal conductivity was compared.", "properties": {"density": {"bar": "met", "least_change_taken_as_resolved": "10%"}, "Young's modulus": {"bar": "missed, with an error in a change of 20%, against a bar of 13% and 44% for predicting no change", "least_change_taken_as_resolved": "22%"}, "refractive index": {"bar": "missed, with an error in a change of 11%, against a bar of 3.5% and 22% for predicting no change", "least_change_taken_as_resolved": "13%"}, "mean bond length": {"bar": "missed, with an error in a change of 2.7% among films, against a bar of 2% and 22% for predicting no change", "least_change_taken_as_resolved": "4%"}, "mean coordination number": {"bar": "missed, with an error in a change of 13% (15% among films), against a bar of 10% and 69% for predicting no change", "least_change_taken_as_resolved": "17%"}}, "failed": {"Tauc gap, between like materials": "an error in a change of 29%, against a bar of 9% and 24% for predicting no change"}}, "atoms_in_the_cell": {"S": 44, "Sb": 58}, "density_g_per_cm3": 4.806, "youngs_modulus_gpa": 22.622, "mean_coordination": 2.627, "mean_bond_length_angstrom": 2.644, "formation_energy_ev_per_atom": -0.093, "static_dielectric_constant": 28.506, "refractive_index": 3.979, "tauc_gap_ev": 0.765, "bulk_modulus_gpa": 18.617, "shear_modulus_gpa": 8.718, "electronic_dielectric_constant": 14.487, "hse06_gap_between_levels_at_gamma_ev": 0.751, "failures": [], "structure_from_the_learned_potential": {"cubic_cell_side_angstrom": 14.176, "positions_angstrom": {"S": [[13.63, 11.294, 3.28], [11.829, 9.102, 0.4], [5.541, 11.814, 7.493], [2.297, 1.407, 2.943], [13.348, 3.988, 4.017], [13.509, 12.29, 14.052], [11.324, 8.609, 5.776], [0.673, 8.999, 12.243], [13.829, 7.734, 3.213], [6.273, 10.187, 4.51], [12.577, 11.75, 9.884], [9.58, 11.464, 3.83], [2.841, 7.228, 0.654], [6.897, 13.469, 10.5], [2.246, 5.335, 11.693], [0.71, 4.59, 1.023], [10.06, 0.252, 9.759], [3.068, 13.376, 11.999], [6.281, 7.599, 13.652], [10.938, 8.46, 10.956], [8.423, 8.395, 8.023], [11.923, 6.14, 8.48], [3.213, 2.421, 13.572], [9.771, 6.358, 13.821], [3.907, 4.182, 4.815], [10.282, 6.661, 3.006], [12.885, 5.631, 12.408], [4.489, 13.422, 1.029], [11.436, 3.42, 0.979], [7.021, 10.138, 10.956], [2.702, 9.634, 3.189], [0.85, 0.057, 7.73], [7.987, 3.219, 3.206], [12.26, 0.777, 12.627], [6.835, 10.997, 0.965], [9.867, 11.792, 12.566], [6.622, 1.961, 0.01], [5.92, 1.484, 5.672], [3.429, 10.213, 10.104], [7.648, 4.356, 11.808], [9.382, 0.155, 1.408], [6.506, 6.57, 3.014], [3.607, 10.289, 13.75], [10.967, 0.813, 4.508]], "Sb": [[8.217, 9.049, 0.129], [0.809, 10.259, 6.656], [2.422, 0.133, 0.015], [5.365, 12.049, 13.305], [2.866, 6.363, 4.268], [6.332, 1.509, 2.579], [11.885, 2.695, 7.367], [8.333, 4.043, 0.0], [7.858, 1.13, 7.099], [7.905, 6.891, 9.972], [0.712, 12.392, 11.271], [0.527, 6.346, 6.003], [3.899, 3.271, 2.523], [8.025, 6.735, 6.24], [3.584, 1.097, 6.638], [10.184, 1.788, 11.73], [10.053, 11.956, 1.439], [12.597, 13.176, 2.006], [5.94, 5.518, 0.826], [4.522, 2.566, 9.964], [9.485, 2.722, 5.159], [13.029, 8.039, 9.63], [12.087, 10.529, 12.538], [10.835, 6.205, 5.549], [14.161, 2.318, 5.71], [5.179, 4.554, 7.924], [0.148, 8.349, 0.652], [7.345, 12.414, 4.254], [8.49, 12.506, 6.933], [2.831, 7.896, 12.39], [8.279, 8.224, 3.022], [4.521, 8.955, 1.461], [8.091, 4.609, 8.213], [4.357, 13.52, 8.809], [1.487, 4.121, 7.499], [7.29, 1.731, 9.965], [1.966, 7.797, 8.067], [12.341, 0.089, 8.561], [8.212, 0.119, 13.427], [11.804, 8.939, 3.319], [12.321, 10.264, 7.872], [2.006, 11.89, 8.774], [12.152, 5.764, 0.607], [5.549, 9.727, 8.983], [8.842, 11.87, 10.236], [1.193, 11.02, 1.457], [11.201, 12.971, 5.982], [13.935, 0.974, 10.861], [4.319, 7.779, 6.377], [13.556, 2.681, 1.985], [3.083, 13.599, 4.332], [13.365, 4.195, 9.286], [3.93, 10.498, 5.262], [5.079, 4.637, 11.95], [10.594, 5.99, 11.507], [5.006, 6.654, 9.896], [1.089, 3.585, 12.933], [0.425, 13.156, 5.466]]}}, "structure_relaxed_by_dft": {"cubic_cell_side_angstrom": 14.305, "positions_angstrom": {"S": [[13.706, 11.325, 3.505], [12.117, 9.087, 0.646], [5.836, 11.813, 7.471], [2.34, 1.587, 2.758], [13.592, 4.102, 4.11], [13.749, 12.203, 14.128], [11.563, 8.618, 6.014], [0.227, 9.263, 12.118], [13.97, 7.807, 3.368], [6.367, 10.248, 4.456], [12.848, 11.746, 10.369], [9.481, 11.125, 3.299], [3.04, 7.151, 0.277], [6.973, 13.736, 10.5], [2.145, 5.223, 11.606], [0.78, 4.765, 1.081], [10.319, 0.287, 9.839], [3.169, 13.856, 12.122], [6.526, 7.76, 13.6], [11.189, 8.288, 11.099], [8.532, 8.467, 8.258], [11.753, 6.105, 8.492], [3.231, 2.617, 13.772], [9.885, 6.442, 13.951], [3.538, 4.095, 4.975], [10.284, 6.769, 3.066], [13.064, 5.723, 12.774], [4.556, 13.716, 0.971], [11.583, 3.48, 1.007], [7.166, 10.304, 10.929], [2.9, 9.617, 3.157], [1.013, 14.248, 7.818], [7.609, 3.778, 3.584], [12.473, 0.563, 12.74], [6.705, 11.027, 0.876], [9.563, 12.163, 12.526], [6.659, 2.158, 0.38], [5.767, 1.798, 5.85], [3.676, 10.405, 10.284], [7.834, 4.157, 12.103], [9.308, 14.185, 1.241], [6.162, 6.841, 2.844], [3.244, 10.52, 13.807], [10.366, 1.577, 3.752]], "Sb": [[8.296, 9.237, 0.257], [0.981, 10.201, 7.041], [2.41, 0.468, 0.4], [4.87, 12.341, 13.193], [2.702, 6.361, 4.431], [6.356, 1.749, 2.862], [11.97, 2.343, 7.326], [8.357, 4.012, 0.295], [7.862, 1.106, 6.85], [8.082, 6.946, 10.184], [0.998, 12.551, 11.556], [0.541, 6.414, 6.37], [3.945, 3.444, 2.615], [8.338, 6.865, 6.381], [3.456, 0.807, 6.479], [10.481, 1.694, 11.884], [10.599, 12.12, 1.264], [12.652, 13.437, 2.789], [6.031, 5.728, 0.66], [4.731, 2.441, 9.858], [9.344, 3.177, 5.257], [13.479, 7.917, 10.232], [12.413, 10.481, 12.802], [11.204, 6.182, 6.026], [0.026, 2.317, 5.67], [5.124, 4.765, 8.051], [0.158, 8.422, 0.995], [7.308, 12.36, 3.48], [8.756, 12.789, 6.056], [2.782, 7.593, 12.215], [8.203, 8.262, 3.085], [4.562, 9.16, 1.194], [8.02, 4.743, 8.284], [4.556, 13.542, 8.635], [1.253, 4.006, 7.711], [7.521, 1.74, 9.739], [2.293, 7.794, 8.282], [12.621, 14.172, 8.698], [8.347, 14.242, 13.261], [11.775, 8.883, 3.528], [12.716, 10.166, 8.493], [2.187, 12.019, 8.952], [12.067, 5.892, 0.804], [5.709, 9.795, 9.025], [8.857, 12.112, 10.182], [1.091, 11.203, 1.511], [11.235, 14.138, 5.242], [14.137, 0.901, 10.936], [4.414, 7.612, 6.418], [13.762, 2.844, 2.001], [3.02, 13.241, 4.349], [13.087, 4.151, 9.269], [4.025, 10.482, 5.236], [5.329, 4.288, 12.036], [10.837, 5.897, 11.744], [5.169, 6.653, 10.293], [1.032, 3.653, 13.174], [0.517, 12.954, 5.641]]}}, "run_times": ["melt and quench on a learned NEP in LAMMPS, and an anneal on PET-MAD-S 1.6, 6 runs (98 to 102 atoms): 1,175 to 1,272 s each on 4 vCPUs (AMD EPYC).", "r²SCAN+rVV10 relaxation in VASP, 6 runs (98 to 102 atoms): 535 to 1,653 s each on 16 vCPUs (AMD EPYC, Intel Xeon).", "r²SCAN response to a field in VASP, with no result, 2 runs: 93 to 10,488 s each on 16 vCPUs (AMD EPYC).", "r²SCAN+rVV10 elastic constants in VASP, 6 runs (98 to 102 atoms): 758 to 1,712 s each on 16 vCPUs (AMD EPYC, Intel Xeon).", "HSE06 levels in VASP, 4 runs (98 to 102 atoms): 199 to 247 s each on 16 vCPUs (AMD EPYC, Intel Xeon).", "r²SCAN optical spectrum in VASP, 4 runs (98 to 102 atoms): 400 to 826 s each on 16 vCPUs (Intel Xeon).", "r²SCAN response to a field in VASP, 2 runs (102 atoms): 2,632 to 3,773 s each on 16 vCPUs (AMD EPYC).", "r²SCAN+rVV10 force constants in VASP, 2 runs (102 atoms): 522 to 708 s each on 16 vCPUs (AMD EPYC)."]}